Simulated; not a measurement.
{"formula": "Ba3Pd2Au2Ge4", "space_group": "Immm", "property": "Mössbauer parameters", "of": {"nucleus": "197Au"}, "method": {"name": "r²SCAN", "program": "dft", "known_error": "Those of linear gold(I) were 11 to 38% too small, and those of square-planar gold(III) up to 1.9 mm/s off, most of all where the measured one is near zero."}, "notes": ["Spin–orbit coupling is left out, which can move the gradients at and beside Au. In our tests it moved some heavy elements' by next to nothing, and Bi's in Bi₂Se₃ by over half.", "The line was fitted to shifts from −1.47 to +2.45 mm/s, so one outside that range may be further off."], "structure": {"cell": {"a": 4.579, "b": 4.699, "c": 25.398}, "sites": [["Ba", "2a", 0, 0, 0], ["Ba", "4j", 0.5, 0, 0.1492], ["Pd", "4i", 0, 0, 0.2482], ["Au", "4j", 0.5, 0, 0.3985], ["Ge", "4i", 0, 0, 0.4505], ["Ge", "4j", 0.5, 0, 0.2922]], "relaxed_in": "r²SCAN", "starting_structure": "a calculated one from the Open Quantum Materials Database"}, "values": {"sites": {"Au": {"isomer_shift_mm_per_s": null, "quadrupole_splitting_mm_per_s": 4.3, "Vzz_1e21_V_per_m2": 40.3, "asymmetry": 0.19, "Vzz_axis": "along b"}}}, "ground_state": {"method": "r²SCAN", "program": "dft", "energy_above_hull_meV_per_atom": 24, "magnetic_order": "none"}, "notes_on_the_results": {"notes": ["The parameters are for atoms at rest. Velocities are for the γ ray of 77.3 keV. The splitting has the sign of eQVzz, for the ground level's tabulated quadrupole moment Q of +547 mb (Stone, IAEA, INDC(NDS)-0833, 2021).", "At Au the isomer shift comes out as +4.46 mm/s.", "By Löwdin's projections in the DFT code, Au's d orbitals hold 9.63 electrons, and dxy + dx²−y² − (dxz + dyz)/2 − dz² is −0.04, with z along the axis of Vzz. These counts move charge from anions to cations, so they compare only between sites with like neighbours, and to about 0.03 electron. A positive imbalance makes Vzz more positive, but uneven p orbitals, which aren't counted, often outweigh it.", "The isomer shift is against a source in Pt, from the density at the nucleus by a straight line that is fitted to the measured shifts of 12 sites. It misses those by nearly a fifth of their range, so the shift isn't given as a value."]}, "run_times": {"this_property": ["r²SCAN single point with electric field gradients (11 atoms, 675 k-points): 2.1 min on 4 vCPUs (Intel Xeon).", "r²SCAN single point with electric field gradients on a coarser k-mesh as a check (11 atoms, 324 k-points): 29 s on 4 vCPUs (Intel Xeon).", "r²SCAN single point (11 atoms, 324 k-points): 62 s on 4 vCPUs (AMD EPYC).", "Together these used 15 vCPU-minutes."]}}